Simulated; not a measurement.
{"formula": "Nb2C", "space_group": "Pnma", "property": "core-level shift in X-ray photoemission", "of": {"line": "C 1s", "reference": "graphite, in space group 194"}, "method": {"name": "r²SCAN without spin–orbit coupling, with a core electron lifted to the Fermi level on one atom in a supercell of 48 atoms, and the valence electrons relaxed (ΔSCF). Our own script subtracts the reference crystal's result", "program": "VASP 6.6.1", "known_error": "In our tests on 43 lines of metals it missed the measured shifts by 0.3 eV on average, and Pd's and Pt's in intermetallics were about 0.6 too high."}, "notes": ["A positive shift is a higher binding energy than the reference's. The initial-state part is from the level's depth in the ground state, and the screening part is positive where the hole is screened less well than in the reference. Satellites, vibrations and surfaces are left out.", "The level's depth is from the crystal's own cell, and the screening part from two runs of the supercell with the same settings, with the hole and without. There the hole's atom is a species of its own, and the others may have softer PAW files.", "The reference was calculated at its measured structure."], "structure": {"cell": {"a": 10.973, "b": 3.093, "c": 4.976}, "sites": [["Nb", "4c", 0.0461, 0.25, 0.246], ["Nb", "4c", 0.2033, 0.25, 0.7348], ["C", "4c", 0.3757, 0.25, 0.4902]], "relaxed_in": "r²SCAN", "starting_structure": "a calculated one from the Materials Project"}, "values": {"binding_energy_from_the_fermi_level_eV": 282.32, "binding_energy_shift_eV": -2.08, "initial_state_part_eV": -0.93, "screening_part_eV": -1.15, "counted_from": "the Fermi level", "reference_counted_from": "the Fermi level"}, "ground_state": {"method": "r²SCAN", "program": "our DFT code", "energy_above_hull_meV_per_atom": 0, "magnetic_order": "none"}, "run_times": {"this_property": ["VASP, r²SCAN ground state with its core levels, 2 runs: 23 s (4 atoms, 7,290 k-points) and 2.4 min (12 atoms, 480 k-points) on 16 vCPUs (AMD EPYC).", "VASP, r²SCAN ΔSCF core-level binding energy from a ground state and a core-hole run, 2 runs: 6.0 min (48 atoms, 45 k-points) and 6.3 min (96 atoms, 48 k-points) on 16 vCPUs (AMD EPYC).", "Together these used 4.0 vCPU-hours.", "Its runs, timed or not, include those on its reference."]}}